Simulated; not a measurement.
{"formula": "Ni5InGa2", "space_group": "I4/mmm", "property": "orbital make-up of the electronic states", "method": {"name": "r²SCAN, with Löwdin's projections of the states", "program": "our DFT code", "known_error": "In our tests on 61 crystals, our DFT code and VASP agreed within 0.05 eV on a centre and 1 point on a share nine times in ten, but another choice of orbitals often changes a share by 10 to 60% of itself, and typically moves a centre by 0.1 eV, or by 0.3 for an early metal's d and 0.7 for a metal's p."}, "notes": ["Our DFT code projects the states on free atoms' orbitals, made orthogonal by Löwdin's method, and our own script averages over energy, so counts and shares are approximate.", "A shell's centre is the mean energy of the middle 80% of its filled states, over all its element's atoms, and its marks are the means around their 10% and 90% points. Its count includes its share of the bonds, so a formally empty shell has one too.", "Energies are from the Fermi level, and states are counted down to −12 eV, or −17 for In 5s, In 5p, Ga 4s and Ga 4p. A shell may have gaps between its marks, so its centre is a mean and needn't be a level. Weight in a distant band can pull a mark far out, and the centre too.", "Densities of states are of both spins, and are converged to about 5%, except beside narrow peaks and in dips. Those at the Fermi level are averaged over about 0.1 eV, so beside a steep edge they take in its tail.", "The rest of the states lies in shells that aren't named, such as most elements' outer s, or in no orbital, as between the atoms. Most metals' empty p shells aren't projected on, so their neighbours' counts and shares take in part of that weight.", "These states are calculated without spin–orbit coupling, which would split In 5p."], "values": {"filled_shells": {"Ni 3d": {"electrons_per_atom": 8.9, "centre_eV": -1.89, "lower_mark_eV": -3.5, "upper_mark_eV": -0.7}, "In 5s": {"electrons_per_atom": 1.2, "centre_eV": -6.81, "lower_mark_eV": -8.8, "upper_mark_eV": -3.3}, "In 5p": {"electrons_per_atom": 2.4, "centre_eV": -3.93, "lower_mark_eV": -7.1, "upper_mark_eV": -1.7}, "Ga 4s": {"electrons_per_atom": 1.1, "centre_eV": -7.85, "lower_mark_eV": -11.2, "upper_mark_eV": -3.9}, "Ga 4p": {"electrons_per_atom": 2.5, "centre_eV": -4.77, "lower_mark_eV": -9.3, "upper_mark_eV": -1.4}}, "states_at_the_fermi_level_per_eV_per_atom": 0.56, "mean_states_per_eV_per_atom_in_ranges_from_the_fermi_level": {"−1.5 to 0 eV": 1.49, "−0.3 to 0 eV": 0.56, "0 to 0.3 eV": 0.57, "0 to 1.5 eV": 0.37}, "shares_at_the_fermi_level_percent": {"Ni 3d": 71, "Ga 4p": 13, "In 5p": 5, "In 5s": 2, "Ga 4s": 1, "the rest": 8}, "states_at_the_fermi_level_per_eV_per_atom_of_its_element": {"Ni 3d": 0.64, "In 5s": 0.098, "In 5p": 0.21, "Ga 4s": 0.023, "Ga 4p": 0.29}}, "structure": {"cell": {"a": 3.832, "c": 13.371}, "sites": [["Ni", "2a", 0, 0, 0], ["Ni", "8g", 0, 0.5, 0.1351], ["In", "2b", 0, 0, 0.5], ["Ga", "4e", 0, 0, 0.2462]], "relaxed_in": "r²SCAN", "starting_structure": "a calculated one from the Alexandria database"}, "ground_state": {"method": "r²SCAN", "program": "our DFT code", "energy_above_hull_meV_per_atom": 80, "magnetic_order": "none"}, "notes_on_the_results": {"notes": ["Within 1.5 eV of the Fermi level the density of states, per eV and atom and averaged over about 0.1 eV, is highest (2.83) at −1.45 eV. Within 1.5 eV of the Fermi level it is lowest (0.26) at the upper end of that range."]}, "run_times": {"this_property": ["Our DFT code, r²SCAN single point with density of states (8 atoms, 10×10×10 k-mesh, 18×18×18 k-mesh for the density of states): 26 s on 16 vCPUs (AMD EPYC)."]}}